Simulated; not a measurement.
{"formula": "CuSbS2", "space_group": "Pnma", "property": "point defect", "of": {"defect": "Mg on Cu's site"}, "method": {"name": "HSE06 supercell at one k-point, with the atoms held where r²SCAN+rVV10 left them after a search in PBEsol, and corrected for its size", "program": "VASP 6.6.1, with our DFT code for the band gap and the permittivities, and pydefect 0.10.1 for the correction", "known_error": "Twenty donors' levels were 0.13 eV from measured ones on average, but the eight deeper than 0.1 eV were 0.3 off and the worst 1.2."}, "notes": ["Charges from +1 to −1 were calculated, in a supercell of 64 atoms whose images lie 9.7 Å apart. There, at one mean-value k-point, away from Γ, VASP relaxed nine defect structures with PBEsol, and then, with r²SCAN+rVV10, the best at each charge that the defect held. A relaxation stops, often at its first step in the second functional, once it is predicted to gain under 4 meV more in the first or 8 meV in the second, and that gain is counted. One that runs out of steps may have up to 50 meV left. The size correction (after Kumagai and Oba) uses a static permittivity of 15 to 38 by axis.", "This Mg has its usual valence at a charge of +1, so at −1 the last electrons may be trapped on the host's atoms beside it, or lie in its own 3s shell. Only the nearest neighbours are listed, so longer bonds may be left out.", "The remaining notes are on the crystal's structure and ground state.", "r²SCAN+rVV10 puts Cu's and Ag's filled d levels too high, so such a compound's gap is typically 0.6 to 1.1 eV too narrow, and can close."], "caution": "Some of these results are doubtful; see the notes after them.", "structure": {"cell": {"a": 6.045, "b": 3.772, "c": 14.41}, "sites": [["Cu", "4c", 0.2458, 0.25, 0.1736], ["Sb", "4c", 0.2738, 0.25, 0.9364], ["S", "4c", 0.1216, 0.25, 0.3224], ["S", "4c", 0.378, 0.25, 0.5986]], "relaxed_in": "r²SCAN+rVV10", "starting_structure": "a measured one from the Crystallography Open Database"}, "values": {"host_band_gap_eV": 1.62, "stable_charges": null, "transition_levels": [{"charges": "+1/-1", "above_valence_band_eV": null, "below_conduction_band_eV": null}]}, "ground_state": {"method": "r²SCAN+rVV10", "program": "our DFT code", "energy_above_hull_meV_per_atom": 2, "magnetic_order": "none"}, "notes_on_the_results": {"notes": ["VASP then ran HSE06 on two of the defect's structures and on the perfect cell, with the atoms held. Those are the states that were stable in r²SCAN or might become so, and the hybrid hasn't tested any other charge. The valence-band top is the perfect cell's highest level, moved by r²SCAN's step from its k-point to the true top, and the gap of 1.6 eV is HSE06's by our DFT code. These values leave out spin–orbit coupling, which hardly changes the ground state's gap.", "As the Fermi level rises through the gap, the defect's charge seems to go from +1 to −1. (+1/−1) isn't settled: at a charge of 0, the search for a trapped electron found only one that has at most a quarter of its orbital on any one atom, and whose depth this method can't give. Whatever that state's energy, the charges +1 and −1 cross 1.19 eV above the valence-band top and 0.43 eV below the conduction-band bottom, so the donor level is at least that deep. The charge of −1 may not be stable at all, since the state at a charge of 0 may lie lower.", "Counting from the valence-band top, the study from r²SCAN+rVV10's energies, in the same gap, has (+1/−1) unsettled at 1.30 eV. Not all of that study's levels are settled.", "At a charge of +1, it has 4 S at 2.38 to 2.44 Å, where Cu had 4 S at 2.27 to 2.30 Å. At a charge of −1, it has 4 S at 2.43 Å, where Cu had 4 S at 2.27 to 2.30 Å, and one S atom has moved 0.7 Å off its site.", "At a charge of −1 the extra electrons spread widely from each of the search's usual starting structures that settled in PBEsol, whose conduction band lies too low. So four distorted starting structures were relaxed again at a k-point where that band lies 0.42 eV higher. The lowest structure that kept those electrons localised was relaxed in r²SCAN+rVV10 at the usual k-point, and kept them there too.", "The remaining notes are on the crystal's structure and ground state.", "Learned potentials relaxed some other structures of this formula and put them higher, and DFT didn't calculate them, so one may still be lower."]}, "run_times": {"this_property": ["Our DFT code, r²SCAN single point, 2 runs (16 atoms): 13 s (30 k-points) and 25 s (120 k-points) on 4 vCPUs (Intel Xeon).", "Our DFT code, r²SCAN single point with band energies (16 atoms, 30 k-points, bands at 56 k-points): 8 s on 16 vCPUs (AMD EPYC).", "Our DFT code, r²SCAN single point with band energies, 5 runs (16 atoms): from 12 s (30 k-points, bands at 15 k-points) to 23 s (30 k-points, bands at 29 k-points) on 4 vCPUs, summing to 89 s.", "Our DFT code, HSE06 single point with band energies (16 atoms, 64 k-points, bands at 4 k-points): 4.4 min on 16 vCPUs (AMD EPYC).", "Our DFT code, r²SCAN DFPT Γ-point phonons, permittivity and Born charges with their ground state (16 atoms, 80 k-points, further k-points of its own for the field's response): 1.9 min on 16 vCPUs (AMD EPYC).", "pydefect, finite-size charge corrections, 14 runs: 2 to 4 s each on 4 vCPUs, summing to 37 s.", "Its runs, timed or not, include those on the perfect crystal, and the semilocal search for the defect's structures."]}}